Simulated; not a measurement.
{"formula": "PaI3Br", "space_group": "C2/m", "property": "orbital make-up of the electronic states", "method": {"name": "r²SCAN+rVV10, with Löwdin's projections of the states", "program": "our DFT code", "known_error": "In our tests on 61 crystals, our DFT code and VASP agreed within 0.05 eV on a centre and 1 point on a share nine times in ten, but another choice of orbitals often changes a share by 10 to 60% of itself, and typically moves a centre by 0.1 eV, or by 0.3 for an early metal's d and 0.7 for a metal's p."}, "notes": ["Our DFT code projects the states on free atoms' orbitals, made orthogonal by Löwdin's method, and our own script averages over energy, so counts and shares are approximate.", "A shell's centre is the mean energy of the middle 80% of its filled states, over all its element's atoms, and its marks are the means around their 10% and 90% points. Its count includes its share of the bonds, so a formally empty shell has one too.", "Energies are from the valence-band top, and states are counted down to −12 eV, or −17 for Pa 6d, I 5p and Br 4p. A shell may have gaps between its marks, so its centre is a mean and needn't be a level. Weight in a distant band can pull a mark far out, and the centre too.", "In reality the 5f states of Pa are much changed by spin–orbit coupling and by correlation, which are left out, so their figures are only a rough guide.", "The shares of the highest filled and the lowest empty state are means over any states that are degenerate with them. Those within 0.3 eV can differ, since a flatter band nearby can outweigh that state.", "The rest of the states lies in shells that aren't named, such as most elements' outer s, or in no orbital, as between the atoms. Most metals' empty p shells aren't projected on, so their neighbours' counts and shares take in part of that weight.", "The d shell of Pa is wide enough to take in part of the neighbours' states, so its weight in the filled states can be too high.", "These states are calculated without spin–orbit coupling, which would split Br 4p and I 5p.", "The remaining notes are on the crystal's structure and ground state.", "Few compounds of Pa have been made, so a missing competing phase is likelier than usual.", "A partly filled 5f shell has several states in r²SCAN, and a calculation can end in one that is up to 0.1 eV per atom above the lowest, with another gap and another ranking of the magnetic orders. An order of the 5f electrons can distort a crystal far more here than it really does: in our tests it strained a cubic one by 3.5%.", "r²SCAN puts the filled 5f levels of protactinium too high and the empty ones too low, so the real gap may be much wider than r²SCAN's, as it was by 1.5 to 2 eV in our tests of three dioxides.", "With spin–orbit coupling a gap in r²SCAN+rVV10 is usually too narrow, so it needn't be nearer the real one than the gap without.", "r²SCAN+rVV10 can choose the wrong magnetic order, or give one to a crystal that really has none."], "caution": "The crystal's structure or ground state is in some doubt; see the notes after the results.", "structure": {"cell": {"a": 13.63, "b": 8.849, "c": 9.77, "beta": 133.15}, "sites": [["Pa", "4e", 0.25, 0.25, 0], ["I", "4i", 0.2172, 0, 0.1882], ["I", "8j", 0.042, 0.2524, 0.3182], ["Br", "4i", 0.2747, 0, 0.8339]], "relaxed_in": "r²SCAN+rVV10", "starting_structure": "a calculated one from the Alexandria database"}, "values": {"filled_shells": {"Pa 6d": {"electrons_per_atom": 2.3, "centre_eV": null, "lower_mark_eV": null, "upper_mark_eV": -1.9}, "Pa 5f": {"electrons_per_atom": 1.8, "centre_eV": -0.88, "lower_mark_eV": -3.1, "upper_mark_eV": 0.0}, "I 5p": {"electrons_per_atom": 5.1, "centre_eV": -2.36, "lower_mark_eV": -3.8, "upper_mark_eV": -1.4}, "Br 4p": {"electrons_per_atom": 5.2, "centre_eV": -3.93, "lower_mark_eV": -4.8, "upper_mark_eV": -2.9}}, "shares_within_0.3_eV_of_the_valence_band_top_percent": {"Pa 5f": 99}, "shares_within_0.3_eV_of_the_conduction_band_bottom_percent": {"Pa 5f": 89, "Pa 6d": 4, "I 5p": 4, "Br 4p": 2, "the rest": 2}, "shares_of_the_highest_filled_state_percent": {"Pa 5f": 99, "I 5p": 1}, "shares_of_the_lowest_empty_state_percent": {"Pa 5f": 82, "Pa 6d": 12, "I 5p": 3, "Br 4p": 1, "the rest": 2}}, "ground_state": {"method": "r²SCAN+rVV10", "program": "our DFT code", "energy_above_hull_meV_per_atom": 47, "magnetic_order": "antiferromagnetic"}, "notes_on_the_results": {"notes": ["Part of Pa 6d lies far down, among the s bands, which pull its lower mark down to −13.2 eV, and can pull its centre too, which comes out at −4.51 eV, so neither is given as a value.", "The remaining notes are on the crystal's structure and ground state.", "The crystal's relaxation began in space group Imma with 10 atoms in the primitive cell, and didn't keep that symmetry.", "The ground state's moments on protactinium are the spins alone, without the orbital moments that spin–orbit coupling brings. The real moments on protactinium, and their order, may be quite different, or they may vanish.", "The ground state's band edges weren't searched for again with spin–orbit coupling, so its gap with that may be too wide."]}, "run_times": {"this_property": ["Our DFT code, r²SCAN+rVV10 single point with density of states (20 atoms, 48 k-points, 256-point k-mesh for the density of states, spin-polarised): 12 min on 16 vCPUs (Intel Xeon)."]}}